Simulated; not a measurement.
{"case": "Mo in place of Co at the interface of CoSi₂(001) on Si₀.₅Ge₀.₅(001)", "method": "The results below are calculated by density functional theory, and not measured. Each follows the name of its functional. The learned potential PET-MAD relaxed 27 starting structures. From its lowest, r²SCAN in our DFT code (PAW, 500 eV, Gaussian smearing of 0.1 eV) relaxed 6 to 0.02 eV/Å on a shifted 3×3 k-mesh, and gave the listed sites' values on 5×5. The slab has a dipole correction. Its two ends are held, at the distance that PET-MAD's relaxation or else the clean cell gave, unless r²SCAN's stress across it was over 0.3 GPa and so reset that. HSE06, also in our DFT code, ran on the whole cell at r²SCAN's structures. Its value is its difference from r²SCAN on 3×3, added to r²SCAN's. Taking that on 2×2 instead moves the energies and shifts that are given by up to 0.05 eV. For 1 of HSE06's sites our DFT code warned that a state with a gap or unpaired electrons might lie lower, which wasn't pursued. Band edges are the bulk crystal's in the same functional, placed in the cell by the potential at its atoms. For the lower density, only each region's lowest site, and any undistorted rival of a distorted one, were relaxed again by r²SCAN in a wider cell, with spin where they had it and values on 3×3. The meshes leave a change of under about 0.03 eV between the densities unresolved. A site has spin only where a moment is given. Nothing has spin–orbit coupling.", "check_against_measurements": "This method failed its check against measurements: r²SCAN missed 14 segregation and partition energies at silicides and germanides by 0.46 eV (root mean square), against 0.28 eV for guessing zero, though nearly all of those rest on one study each and about half weren't at equilibrium. Its shifts at the lowest site missed 22 measured changes in the effective barrier, mostly at unknown densities of dopant, by 0.26 eV, against 0.29 eV for guessing no change, and had the right sign for only 11 of the 15 that were 0.1 eV or more. No measurement tested the segregation energy from the semiconductor's interior, which site is lowest, the barriers themselves, or any value in HSE06 or at the lower density.", "numerical_checks": "In 24 cases at contacts, r²SCAN single points in VASP came within 0.08 eV of our DFT code's for one segregation energy each and any shift, and a finer k-mesh moved those by up to 0.04 eV. A longer search found no lower site for that energy but for a form of Se in Si that only a dense sheet can take. A slab thinner by a fifth moved four dopants' energies at one contact by up to 0.07 eV from the semiconductor's interior and 0.13 eV from the metal's.", "limits": "This is one ordered interface at 0 K, with one dopant atom in each cell. It has no steps, dislocations, vacancies, clusters or second phases, which can dominate a real sample, and nothing tests whether so much of the dopant would dissolve.", "interface": "Calculated figures here are r²SCAN's, unless another method is named. CoSi₂ (fluorite type, space group Fm-3m, with a = 5.32 Å before straining) is laid with its (001) face on Si₀.₅Ge₀.₅(001), and its [1 0 0] direction along the semiconductor's [1 0 0]. The semiconductor has r²SCAN's own lattice, and the contact is strained to fit it, by +4.4% both along that direction and across it. That leaves it under a mean tension of 6.9 GPa, which a relaxed film lacks. That stress lowers a dopant's energy inside the contact by about 0.21 eV for each 5 Å³ that it adds, and does the opposite for one that shrinks the crystal. The SiGe is an ordered stand-in for the random alloy, in which every atom has two Si and two Ge neighbours. The Si₀.₅Ge₀.₅ ends in a plane of 2 Si and 2 Ge. The next plane has 2 Si, and the one over it 8 Si. At the interface, 2 Si lie off the contact's own sites, and are counted with it. The bonds from the semiconductor to the contact, up to 1.2 times the sum of the covalent radii, are 4 Si–Si of 2.29 to 2.39 Å and 4 Ge–Si of 2.34 to 2.42 Å. The slab has 29 Å of the semiconductor under 14 Å of the contact. The contact's far face is held on the strained crystal's sites, and is bare. Hydrogen closes every bond of the semiconductor's far face. The learned potential PET-MAD searched over where each crystal ends and how the two lie, with single atoms of Co and Si added or removed, and r²SCAN relaxed 10 of its lowest structures. The lowest of those was taken. Short anneals with that potential then found no lower arrangement of the same atoms. The search may have missed a lower structure, and kept only abrupt ones, so any mixing or further reaction of the two crystals is left out. The structure wasn't compared with a measured one.", "definitions": "The segregation energy is that of the cell with Mo on the lowest site found at the interface, less that with it on the lowest found in one side's interior, both in place of Co. It is negative where the dopant prefers the interface, which reaches from about 3.9 Å under the boundary to 3.8 Å over it. The boundary is the height at which Si₀.₅Ge₀.₅, below, meets CoSi₂. The energies in sites count from that lowest site at the interface. Every cell is neutral and has one dopant, so in an interior too the dopants form a sheet. Its carriers can pass to the other side, 1 to 2 nm away, so that reference isn't a bulk crystal's at a set Fermi level. The shift is the doped cell's barrier for electrons less the clean cell's, from the electrostatic potential at the deep atoms of each side, so that it includes any band bending in the first 1 to 2 nm. The barrier for holes changes by as much the other way. A barrier lies between the Fermi level and a band edge of bulk Si₀.₅Ge₀.₅, and is negative where the Fermi level is in that band. It wasn't tried in place of Si or Ge or as an interstitial, where it may lie lower.", "warnings": ["In r²SCAN the fit leaves CoSi₂ under a mean tension of 6.9 GPa, which can move a misfitting dopant's energy there by tenths of an eV from a relaxed film's.", "Some of these results are doubtful; see the notes after them."], "dopant_density_in_1e14_per_cm2": 1.62, "segregation_energy_eV": {"from the interior of CoSi₂": {"r2SCAN": -0.1, "HSE06": -0.18}}, "electron_barrier_shift_eV": {"r2SCAN": 0.1, "HSE06": 0.12}, "lowest_site_at_the_interface": {"relaxed_in": "r2SCAN", "place": "the third atomic layer of CoSi₂", "sort": "in place of Co", "height_over_the_boundary_A": 3.5, "neighbours": "8 Si at 2.44 to 2.62 Å", "replaces_atom": 95}, "barriers_eV": {"r2SCAN": {"clean": {"for electrons": 0.4, "for holes": 0.2}, "doped": {"for electrons": 0.5, "for holes": 0.1}}, "HSE06": {"clean": {"for electrons": 0.59, "for holes": 0.34}, "doped": {"for electrons": 0.71, "for holes": 0.22}}}, "at_a_lower_density_in_r2SCAN": {"dopant_density_in_1e14_per_cm2": 0.81, "segregation_energy_eV": {"from the interior of CoSi₂": 0.22}, "electron_barrier_shift_eV": -0.04, "neighbours_at_the_interface": "8 Si at 2.49 to 2.75 Å"}, "sites": [{"relaxed_in": "r2SCAN", "place": "the third atomic layer of CoSi₂", "sort": "in place of Co", "height_over_the_boundary_A": 3.5, "neighbours": "8 Si at 2.44 to 2.62 Å", "replaces_atom": 95, "counts_as_the_interface": true, "energy_eV": {"r2SCAN": 0.0, "HSE06": 0.0}, "electron_barrier_shift_eV": {"r2SCAN": 0.1, "HSE06": 0.12}}, {"relaxed_in": "r2SCAN", "place": "the interior of CoSi₂", "sort": "in place of Co", "height_over_the_boundary_A": 8.3, "neighbours": "8 Si at 2.41 to 2.56 Å and 2 Co at 3.08 Å", "replaces_atom": 131, "moved_off_that_site_A": 0.6, "counts_as_the_interface": false, "energy_eV": {"r2SCAN": 0.2}}, {"relaxed_in": "r2SCAN", "place": "the interior of CoSi₂", "sort": "in place of Co", "height_over_the_boundary_A": 8.8, "neighbours": "8 Si at 2.37 to 2.65 Å and 1 Co at 3.14 Å", "replaces_atom": 131, "moved_off_that_site_A": 0.6, "counts_as_the_interface": false, "energy_eV": {"r2SCAN": 0.1, "HSE06": 0.18}}], "change_in_an_electrons_potential_energy": {"about": "In r²SCAN, with the dopant on that lowest site: the median over the other atoms in slices of 4 Å, against the deep atoms of Si₀.₅Ge₀.₅.", "height_over_the_boundary_A": [-29, -25, -22, -19, -14, -10, -6, -2, 2, 6, 10, 13], "eV": [0.0, 0.0, 0.0, 0.0, 0.0, 0.0, 0.0, 0.0, -0.06, -0.16, -0.09, -0.05]}, "structures": {"about": "Cartesian positions in Å, both relaxed in r²SCAN. The doped one has the lowest site at the interface, and began from PET-MAD's relaxed structure. Atoms count from 1.", "cell": [[5.5488, 5.5488, 0.0], [-5.5488, 5.5488, 0.0], [0.0, 0.0, 58.5218]], "boundary_z": 37.38, "held_atoms": [1, 2, 3, 5, 17, 18, 19, 21, 33, 34, 35, 36, 37, 38, 39, 40, 140, 141, 142, 148, 149, 150, 156, 157, 158, 164, 165, 166], "clean": ["Si -1.168 4.295 7.867", "Ge 1.553 7.168 7.828", "Si -0.082 8.240 9.183", "Si -1.411 6.861 10.554", "Ge -2.792 5.506 9.125", "Ge 1.311 9.671 10.528", "Si 5.502 5.513 11.938", "Si -1.378 9.678 13.321", "Ge -2.764 8.304 11.919", "Ge 1.336 1.368 13.312", "Si -0.050 2.745 14.710", "Si 4.167 6.909 16.096", "Ge 2.784 5.526 14.701", "Ge 1.335 4.140 16.093", "Si -0.050 5.525 17.485", "Ge 2.783 8.302 17.483", "Si -1.167 9.845 7.867", "Ge 1.554 1.619 7.828", "Si -0.081 2.692 9.183", "Si 4.139 6.861 10.554", "Ge 2.757 5.506 9.125", "Ge 1.312 4.122 10.528", "Si -0.046 5.514 11.938", "Si -1.378 4.130 13.321", "Ge 2.785 8.304 11.919", "Ge 1.336 6.917 13.312", "Si -0.050 8.294 14.710", "Si -1.382 6.909 16.096", "Ge -2.765 5.526 14.701", "Ge 1.335 9.689 16.093", "Si 5.499 5.525 17.485", "Ge -2.765 8.302 17.483", "H -0.083 5.286 7.658", "H -1.570 3.881 6.498", "H 1.099 6.715 6.441", "H 2.569 8.284 7.572", "H -1.569 9.432 6.498", "H -0.082 10.836 7.658", "H 2.572 2.734 7.573", "H 1.099 1.168 6.441", "Si -1.381 4.140 18.874", "Ge 1.334 6.916 18.873", "Si -0.050 8.304 20.263", "Si -1.382 6.918 21.651", "Ge -2.766 5.530 20.262", "Ge 1.334 9.693 21.653", "Si 5.498 5.534 23.042", "Si -1.382 9.697 24.431", "Ge -2.765 8.307 23.041", "Ge 1.333 1.373 24.431", "Si -0.049 2.764 25.820", "Si 4.166 6.925 27.204", "Ge 2.780 5.534 25.820", "Ge 1.334 4.151 27.216", "Si -0.056 5.545 28.598", "Ge -2.761 2.760 28.600", "Si -1.381 9.689 18.874", "Ge 1.334 1.367 18.873", "Si -0.050 2.755 20.263", "Si 4.167 6.918 21.652", "Ge 2.783 5.530 20.262", "Ge 1.334 4.145 21.653", "Si -0.051 5.534 23.042", "Si -1.382 4.148 24.431", "Ge 2.784 8.307 23.041", "Ge 1.333 6.922 24.431", "Si -0.049 8.313 25.820", "Si -1.383 6.925 27.204", "Ge -2.768 5.534 25.820", "Ge 1.334 9.699 27.216", "Si 5.493 5.545 28.598", "Ge -2.761 8.309 28.600", "Si -1.382 4.156 29.988", "Ge 1.332 6.929 29.989", "Si -0.039 8.332 31.377", "Si -1.385 6.933 32.724", "Ge -2.782 5.529 31.378", "Ge 1.334 9.704 32.811", "Si 5.463 5.586 34.149", "Si 4.172 4.173 35.545", "Ge -2.724 8.289 34.161", "Ge 1.326 1.393 35.547", "Si 0.040 2.882 36.912", "Ge 2.626 5.392 36.900", "Si -3.279 5.077 39.275", "Si 5.376 5.679 39.401", "Co 1.346 6.929 40.480", "Si 2.763 8.290 41.833", "Si -0.056 8.303 41.805", "Co 1.348 4.157 43.040", "Si 2.729 5.538 44.360", "Si -0.033 5.538 44.366", "Si 0.428 8.790 39.238", "Si -2.690 8.188 39.405", "Co -1.428 4.158 40.479", "Si -0.069 5.572 41.832", "Si -2.796 5.562 41.812", "Co 4.122 6.932 43.100", "Si -0.033 2.777 44.358", "Si 2.729 8.325 44.367", "Si -1.434 6.941 37.823", "Si -1.382 9.705 29.988", "Ge 1.332 1.381 29.989", "Si -0.039 2.783 31.377", "Si -1.385 1.384 32.724", "Ge 2.767 5.529 31.377", "Ge 1.334 4.155 32.811", "Si -0.085 5.586 34.149", "Si -1.376 4.173 35.545", "Ge -2.724 2.740 34.161", "Ge 1.327 6.942 35.547", "Si 0.040 8.430 36.912", "Ge -2.923 5.392 36.900", "Si 2.270 5.076 39.275", "Si -0.173 5.679 39.401", "Co 1.346 1.380 40.480", "Si -2.786 8.290 41.833", "Si -0.056 2.754 41.805", "Co 1.348 9.706 43.040", "Si -2.820 5.538 44.360", "Si 5.515 5.538 44.366", "Si 0.428 3.241 39.238", "Si 2.859 8.188 39.405", "Co 4.121 4.158 40.479", "Si 5.480 5.572 41.832", "Si 2.753 5.562 41.812", "Co -1.427 6.932 43.100", "Si -0.033 8.325 44.358", "Si 2.729 2.776 44.367", "Si 4.115 6.941 37.823", "Co -1.427 4.157 45.639", "Co 1.348 1.383 45.639", "Co 1.348 6.932 45.639", "Co 4.122 4.157 45.639", "Si -0.037 5.542 46.917", "Si -2.815 5.543 46.927", "Co 4.122 6.932 48.193", "Si -0.040 2.770 49.479", "Si 2.735 8.318 49.486", "Co 4.122 4.157 50.751", "Si 5.509 5.544 52.022", "Si 2.734 5.544 52.022", "Si 2.732 2.773 46.917", "Si -0.038 2.771 46.927", "Co 1.347 9.706 48.196", "Si -2.814 5.545 49.479", "Si 5.508 5.545 49.486", "Co 1.347 6.932 50.751", "Si 2.735 8.318 52.022", "Si -0.041 8.318 52.022", "Si 2.732 8.321 46.917", "Si -0.038 8.320 46.927", "Co 1.347 4.157 48.196", "Si 2.735 5.545 49.479", "Si -0.041 5.545 49.486", "Co 1.347 1.383 50.751", "Si 2.735 2.769 52.022", "Si -0.041 2.770 52.022", "Si 5.511 5.542 46.917", "Si 2.733 5.543 46.927", "Co -1.427 6.932 48.193", "Si -0.040 8.319 49.479", "Si 2.735 2.769 49.486", "Co -1.427 4.157 50.751", "Si -0.040 5.544 52.022", "Si -2.815 5.544 52.022"], "doped": ["Si -1.168 4.295 7.877", "Ge 1.553 7.168 7.838", "Si -0.082 8.240 9.193", "Si -1.410 6.860 10.563", "Ge -2.792 5.506 9.135", "Ge 1.312 9.670 10.537", "Si 5.503 5.513 11.946", "Si -1.378 9.678 13.328", "Ge -2.763 8.304 11.927", "Ge 1.337 1.367 13.319", "Si -0.049 2.744 14.716", "Si 4.168 6.908 16.102", "Ge 2.784 5.525 14.708", "Ge 1.336 4.139 16.098", "Si -0.049 5.524 17.490", "Ge 2.784 8.301 17.487", "Si -1.167 9.845 7.877", "Ge 1.554 1.619 7.838", "Si -0.081 2.692 9.193", "Si 4.139 6.861 10.563", "Ge 2.757 5.507 9.135", "Ge 1.312 4.122 10.537", "Si -0.046 5.513 11.946", "Si -1.378 4.129 13.328", "Ge 2.786 8.304 11.927", "Ge 1.337 6.916 13.319", "Si -0.049 8.293 14.716", "Si -1.381 6.908 16.102", "Ge -2.765 5.525 14.708", "Ge 1.336 9.688 16.098", "Si 5.500 5.524 17.490", "Ge -2.764 8.301 17.488", "H -0.083 5.286 7.668", "H -1.570 3.881 6.508", "H 1.099 6.715 6.451", "H 2.569 8.284 7.582", "H -1.569 9.432 6.508", "H -0.082 10.836 7.668", "H 2.572 2.734 7.583", "H 1.099 1.168 6.451", "Si -1.380 4.139 18.878", "Ge 1.335 6.915 18.877", "Si -0.048 8.302 20.267", "Si -1.380 6.917 21.654", "Ge -2.765 5.528 20.265", "Ge 1.335 9.692 21.655", "Si 5.499 5.532 23.044", "Si -1.381 9.695 24.432", "Ge -2.764 8.305 23.043", "Ge 1.335 1.372 24.432", "Si -0.047 2.762 25.821", "Si 4.168 6.923 27.203", "Ge 2.782 5.533 25.820", "Ge 1.336 4.150 27.216", "Si -0.053 5.545 28.597", "Ge -2.760 2.757 28.598", "Si -1.380 9.687 18.878", "Ge 1.335 1.366 18.877", "Si -0.049 2.754 20.267", "Si 4.168 6.917 21.654", "Ge 2.784 5.528 20.266", "Ge 1.335 4.143 21.656", "Si -0.050 5.532 23.044", "Si -1.381 4.146 24.433", "Ge 2.785 8.305 23.044", "Ge 1.335 6.921 24.432", "Si -0.048 8.311 25.821", "Si -1.381 6.924 27.204", "Ge -2.767 5.533 25.821", "Ge 1.335 9.697 27.216", "Si 5.495 5.543 28.598", "Ge -2.760 8.308 28.600", "Si -1.381 4.154 29.983", "Ge 1.334 6.928 29.989", "Si -0.036 8.332 31.377", "Si -1.380 6.929 32.719", "Ge -2.778 5.527 31.372", "Ge 1.338 9.707 32.808", "Si 5.469 5.594 34.144", "Si 4.175 4.170 35.520", "Ge -2.725 8.278 34.154", "Ge 1.331 1.390 35.559", "Si 0.069 2.913 36.918", "Ge 2.666 5.417 36.876", "Si -3.308 5.044 39.305", "Si 5.379 5.678 39.406", "Co 1.350 6.932 40.457", "Si 2.800 7.933 41.903", "Si 0.067 8.424 41.798", "Co 0.963 4.164 42.992", "Si 2.435 5.445 44.367", "Si -0.146 5.689 44.426", "Si 0.427 8.770 39.209", "Si -2.693 8.191 39.409", "Mo -1.421 4.157 40.835", "Si -0.100 5.932 41.902", "Si -2.740 5.910 41.919", "Co 4.105 6.513 43.260", "Si -0.147 2.631 44.426", "Si 2.838 8.174 44.428", "Si -1.467 6.922 37.807", "Si -1.381 9.703 29.988", "Ge 1.333 1.379 29.987", "Si -0.041 2.781 31.374", "Si -1.388 1.385 32.722", "Ge 2.766 5.525 31.379", "Ge 1.332 4.148 32.810", "Si -0.086 5.580 34.148", "Si -1.378 4.175 35.553", "Ge -2.723 2.745 34.161", "Ge 1.326 6.941 35.540", "Si 0.005 8.407 36.894", "Ge -2.955 5.351 36.917", "Si 2.283 5.105 39.241", "Si -0.187 5.714 39.409", "Co 1.343 1.386 40.519", "Si -2.891 8.416 41.837", "Si -0.116 2.399 41.929", "Co 1.733 9.700 42.993", "Si -2.706 5.685 44.424", "Si 5.797 5.448 44.367", "Si 0.468 3.286 39.240", "Si 2.882 8.156 39.414", "Co 4.121 4.160 40.491", "Si 5.585 5.447 41.838", "Si 2.630 5.440 41.808", "Co -1.410 7.347 43.252", "Si 0.256 8.418 44.363", "Si 2.449 2.866 44.365", "Si 4.149 6.958 37.805", "Co -1.428 4.157 45.633", "Co 1.349 1.383 45.677", "Co 1.345 6.932 45.693", "Co 4.122 4.161 45.362", "Si -0.044 5.544 46.943", "Si -2.812 5.550 46.941", "Co 4.120 6.907 48.176", "Si -0.040 2.769 49.477", "Si 2.731 8.319 49.481", "Co 4.122 4.157 50.751", "Si 5.509 5.544 52.022", "Si 2.734 5.544 52.022", "Si 2.759 2.801 46.901", "Si -0.042 2.765 46.942", "Co 1.327 9.710 48.184", "Si -2.814 5.546 49.477", "Si 5.508 5.545 49.484", "Co 1.347 6.932 50.751", "Si 2.735 8.318 52.022", "Si -0.041 8.318 52.022", "Si 2.736 8.320 46.943", "Si -0.068 8.357 46.904", "Co 1.367 4.154 48.184", "Si 2.732 5.543 49.480", "Si -0.038 5.545 49.481", "Co 1.347 1.383 50.751", "Si 2.735 2.769 52.022", "Si -0.041 2.770 52.022", "Si 5.486 5.516 46.902", "Si 2.760 5.509 46.905", "Co -1.426 6.958 48.177", "Si -0.037 8.321 49.480", "Si 2.734 2.770 49.484", "Co -1.427 4.157 50.751", "Si -0.040 5.544 52.022", "Si -2.815 5.544 52.022"]}, "notes_on_the_results": {"warnings": ["In r²SCAN the segregation energy from CoSi₂ changes by +0.32 eV at the lower density, so the main value isn't a lone dopant's."]}, "run_times": ["r²SCAN relaxation in our DFT code, 10 runs (166 atoms): 219 to 706 s each on 16 vCPUs (AMD EPYC).", "search of the dopant's sites with the learned potential PET-MAD (166 atoms): 120 s on 16 vCPUs (Intel Xeon).", "r²SCAN single point in our DFT code, 10 runs (166 atoms): 85 to 505 s each on 16 vCPUs (AMD EPYC).", "HSE06 single point in our DFT code, 6 runs (166 atoms): 167 to 442 s each on 32 vCPUs (AMD EPYC).", "r²SCAN relaxation in our DFT code, 4 runs (332 atoms): 211 to 670 s each on 32 vCPUs (AMD EPYC).", "r²SCAN single point in our DFT code, 3 runs (332 atoms): 198 to 545 s each on 32 vCPUs (AMD EPYC).", "r²SCAN band edges of a bulk crystal in our DFT code, 2 runs (4 atoms): 8 to 9 s each on 16 vCPUs (AMD EPYC).", "HSE06 band edges of a bulk crystal in our DFT code (4 atoms): 20 s on 16 vCPUs (AMD EPYC)."]}